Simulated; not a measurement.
{"material": "amorphous Al₃O₃N", "defect": "Au in place of Al", "method": "These results are calculated by density functional theory, in the hybrid HSE06 unless a key names another functional. The film is modelled by 6 periodic cells, with no surface, which were chosen from 12 for a low energy and a wide gap. First the learned potential PET-MAD-S 1.6 quenched them from the melt at about 60 K/ps, with springs to keep hot anions from pairing. r²SCAN then aged each by keeping whichever of over 100 local disturbances lowered it, and r²SCAN+rVV10 relaxed it to zero stress. Plain r²SCAN then relaxed its atoms once more. Each site is a random Al atom of a cell. The film only relaxes about the defect, and isn't melted or annealed with it, so an impurity that was there during growth may be bonded otherwise. Our plane-wave PAW DFT code relaxed each charge at fixed volume and spin, first in r²SCAN (500 eV) from distorted starts and from the neighbouring charges' structures, and then in HSE06 (450 eV) from the best of those, at the k-point (¼, ¼, ¼), with Γ too for the band edges. Spin–orbit coupling and zero-point motion are left out. Charged cells have Kumagai and Oba's correction, and vertical levels that of Gake et al., both in our own code, with the film's dielectric constants from perturbation theory in r²SCAN, at Γ in one to three of its cells.", "known_error": "In our tests, mostly on vacancies, H and main-group guests in oxides and nitrides, a site's thermodynamic level in HSE06 moved by 0.05 eV in VASP at the same structures (root mean square), by 0.2 in a cell four times as large, and by 0.2 with 60% more starts, which moved a mean of six sites by 0.1. Most hardly moved, and a few by 1 eV or more. Those starts moved HSE06's vertical levels by 0.4 eV, and formation energies in both HSE06 and r²SCAN by 0.2, apart from two sites in Si₃N₄. Where we compared them, HSE06's gaps of such cells lay from about 1.5 eV under measured ones (SiO₂ and AlN) to about 1 over (Nb₂O₅), so whether a level near an edge is in a real film's gap isn't settled.", "check_against_measurements": "We found no measured level of an identified defect in an amorphous nitride. In HSE06, eleven vertical levels in amorphous oxides were 0.9 eV from measured absorption, photoemission and detrapping energies (root mean square), which misses our bar of 0.6, though an absorption also has the attraction that these leave out. The error in a change was 1.2 eV, against 2.1 for predicting none. HSE06's thermodynamic levels in two silicate glasses failed against redox potentials in melts: under 80% of pairs were in order, and changes were worse than predicting none. A melt compensates each charge and these cells don't, and the errors follow the defect's charge, by about 1 eV for each unit.", "definitions": "A level is the Fermi level at which two relaxed charges are equal in energy, whatever barrier lies between them. A vertical level keeps the atoms of its first charge, and has no attraction between electron and hole. Each method's edges are its own highest filled and lowest empty levels of the same cell with nothing added. They can be tail states, and they and the film's own traps can lie on the miscoordinated atoms that a fast quench leaves. U is the level at which a charge gains an electron less that at which it loses one. It is given only at sites where every carrier is on or beside the defect, and the spin on the Au changes in both steps with no bond between anions made or broken, so its mean needn't be the difference of the mean levels. A carrier counts as spread if under about half of it lies in a sphere of 15 atoms' volume. So small a cell can't hold a shallow, hydrogen-like state. A state with no unpaired electron is spin-restricted. Each method has its own state of each charge, which is the lowest that it found, except that one with a spread carrier has to be 0.7 eV lower to count, and one with a carrier trapped elsewhere 0.5 eV. Charges that weren't tried can be lower, as the film itself can trap further carriers. A bond is any contact within 0.45 Å of the covalent radii's sum that no third atom bridges at over 80°. Formation energies have the Fermi level at the method's own valence edge, and exchange atoms with fcc Au and fcc Al. They leave out what the glass itself gained, where undoing the defect shows a gain. If the Au held all the change, its formal valence would be the charge plus 3. An atom's spin or share is that in its Voronoi cell.", "charges_tried": ["+1", "0", "−1", "−2"], "site": "1 of 6", "place_angstrom": [10.25, 7.15, 7.22], "bonds_of_the_Al_that_was_there_in_r2scan": "O at 1.83, N at 1.94, N at 1.95, O at 1.95, O at 1.96 Å", "the_host_cells_atoms_by_number_of_bonds_in_r2scan": {"Al": {"4": 28, "5": 18, "6": 2}, "N": {"4": 16}, "O": {"3": 42, "4": 6}}, "structure_before_relaxing_made_from_the_r2scan_host": {"lattice_angstrom": [[10.774, 0.157, -0.122], [0.156, 10.521, -0.106], [-0.125, -0.107, 10.393]], "positions_angstrom": {"Al1": [5.99, 8.97, 6.45], "Al2": [10.01, 6.45, 3.83], "Al3": [9.03, 1.43, 5.79], "Al4": [8.91, 4.78, 9.29], "Al5": [5.64, 1.36, 5.29], "Al6": [7.68, 0.82, 0.96], "Al7": [2.91, 2.69, 2.61], "Al8": [1.27, 5.14, 8.08], "Al9": [4.89, 2.21, 9.53], "Al10": [9.44, 9.03, 2.05], "Al11": [3.37, 8.53, 4.75], "Al12": [6.07, 7.65, 3.89], "Al13": [5.68, 3.26, 1.41], "Al14": [7.52, 6.14, 5.97], "Al15": [10.36, 1.23, 1.78], "Al16": [0.39, 3.53, 4.42], "Al17": [7.42, 10.26, 3.69], "Al18": [6.94, 5.5, 3.08], "Al19": [7.24, 8.26, 1.04], "Al20": [1.81, 1.63, 10.02], "Al21": [9.11, 9.63, 8.13], "Al22": [4.69, 8.65, 9.72], "Al23": [5.06, 0.33, 1.96], "Al24": [8.85, 3.89, 2.1], "Al25": [1.78, 0.96, 4.71], "Al26": [5.54, 5.31, 9.24], "Al27": [4.84, 6.03, 6.11], "Al28": [6.33, 3.28, 6.9], "Al29": [2.38, 6.76, 10.2], "Al30": [2.74, 8.06, 7.6], "Al31": [7.39, 7.44, 8.73], "Al32": [1.24, 9.18, -0.06], "Al33": [1.91, 7.12, 2.56], "Al34": [1.87, 6.08, 5.5], "Al35": [10.3, 6.59, 0.78], "Al36": [6.49, 0.01, 8.87], "Al37": [3.19, 3.37, 5.77], "Al38": [1.0, 2.23, 6.86], "Al39": [0.38, 3.56, 1.07], "Al40": [0.56, 10.11, 7.22], "Al41": [9.68, 1.63, 9.02], "Al42": [9.36, 4.03, 6.96], "Al43": [2.33, 10.33, 2.22], "Al44": [8.98, 8.81, 5.14], "Al45": [3.57, 0.42, 7.5], "Al46": [3.39, 4.56, 0.68], "Al47": [4.64, 7.42, 1.71], "N48": [1.4, 6.79, 7.15], "N49": [10.15, 3.0, 5.73], "N50": [7.06, 8.84, 4.82], "N51": [2.11, 2.83, 4.29], "N52": [2.14, 3.19, 0.93], "N53": [9.74, 4.83, 0.56], "N54": [3.16, 6.29, 1.48], "N55": [6.66, 8.75, 9.76], "N56": [10.15, 5.36, 7.97], "N57": [4.9, 3.92, 10.24], "N58": [5.91, 1.47, 0.71], "N59": [2.81, 8.33, 9.42], "N60": [6.42, 7.02, 2.15], "N61": [4.21, 7.85, 6.32], "N62": [7.74, 9.84, 1.96], "N63": [6.2, 5.98, 4.72], "O64": [4.31, 3.71, 2.37], "O65": [7.42, 9.76, 7.37], "O66": [1.89, 8.7, 1.81], "O67": [4.75, -0.51, 8.6], "O68": [4.79, 9.22, 1.15], "O69": [10.84, 9.83, 8.81], "O70": [1.8, 3.84, 6.99], "O71": [7.35, 5.7, 9.3], "O72": [8.72, 5.33, 3.31], "O73": [2.31, 5.14, 9.49], "O74": [9.72, 8.23, 3.62], "O75": [10.38, 10.09, 1.11], "O76": [4.94, 2.91, 5.73], "O77": [0.61, 7.18, 10.34], "O78": [9.13, 6.86, 5.64], "O79": [7.71, 4.49, 6.58], "O80": [4.86, 6.79, 9.92], "O81": [5.05, 10.56, 6.09], "O82": [8.79, 0.1, 4.65], "O83": [4.45, 8.07, 3.44], "O84": [2.8, 10.04, 4.12], "O85": [5.85, 0.78, 3.61], "O86": [10.16, 8.96, 6.5], "O87": [1.85, 0.24, 0.53], "O88": [3.33, 1.58, 9.03], "O89": [7.06, 4.02, 2.12], "O90": [2.33, 9.75, 7.17], "O91": [3.51, 1.04, 2.34], "O92": [2.07, 7.37, 4.32], "O93": [0.46, 5.27, 4.8], "O94": [2.72, 1.62, 6.4], "O95": [0.7, 1.71, 8.53], "O96": [9.4, 0.74, 7.43], "O97": [7.26, 1.95, 5.84], "O98": [10.54, 3.45, 2.64], "O99": [5.31, 4.86, 7.5], "O100": [0.86, 0.83, 3.06], "O101": [0.33, 6.33, 2.46], "O102": [8.96, 7.67, 1.02], "O103": [6.68, 7.24, 7.11], "O104": [3.39, 5.18, 5.51], "O105": [10.62, 2.14, 0.23], "O106": [0.5, 0.65, 5.9], "O107": [8.19, 0.52, 9.65], "O108": [8.87, 3.16, 8.53], "O109": [6.04, 1.97, 8.24], "O110": [8.69, 1.96, 1.89], "O111": [9.06, 7.84, 8.43], "Au112": [10.25, 7.15, 7.22]}}, "gap_in_hse06_ev": 4.67, "gap_in_r2scan_ev": 3.72, "levels": [{"charges": "+1/0", "above_valence_edge_in_hse06_ev": 1.2, "below_conduction_edge_in_hse06_ev": 3.46, "above_valence_edge_in_r2scan_ev": 0.52, "notes_on_hse06": ["Here a carrier lies mainly on the film's atoms beyond the defect's first neighbours at charge +1, in a trap that the film has anyway or that the defect made."]}, {"charges": "0/−1", "above_valence_edge_in_hse06_ev": 2.95, "below_conduction_edge_in_hse06_ev": 1.72, "above_valence_edge_in_r2scan_ev": 2.28}, {"charges": "−1/−2", "above_valence_edge_in_hse06_ev": 3.23, "below_conduction_edge_in_hse06_ev": 1.44, "above_valence_edge_in_r2scan_ev": 2.51}], "vertical_levels": [{"from_charge": "0", "to_charge": "−1", "above_valence_edge_in_hse06_ev": 4.27, "below_conduction_edge_in_hse06_ev": 0.4}, {"from_charge": "−1", "to_charge": "0", "above_valence_edge_in_hse06_ev": 1.73, "below_conduction_edge_in_hse06_ev": 2.94}, {"from_charge": "−1", "to_charge": "−2", "above_valence_edge_in_hse06_ev": 4.97, "below_conduction_edge_in_hse06_ev": -0.3, "notes_on_hse06": ["Here it lies within the conduction band."]}, {"from_charge": "−2", "to_charge": "−1", "above_valence_edge_in_hse06_ev": 1.77, "below_conduction_edge_in_hse06_ev": 2.9}], "u_by_charge_in_hse06_ev": {"−1": 0.28}, "states_in_hse06": [{"charge": "+1", "unpaired_electrons": 1, "carriers": "some trapped elsewhere in the film", "lowest_of_the_charges_tried_at_fermi_levels": "below 1.20 eV", "formation_energy_in_r2scan_ev": 6.41, "correction_included_in_hse06_ev": 0.41, "bonds_of_the_added_Au": "O at 2.00, N at 2.01, N at 2.05, O at 2.06 Å", "atoms_with_most_spin": [{"atom": "N59", "spin": 0.79, "from_the_added_atom_angstrom": 4.0, "bonds": "Al at 1.81, Al at 1.84, Al at 1.89 Å"}, {"atom": "O80", "spin": 0.11, "from_the_added_atom_angstrom": 5.6, "bonds": "Al at 1.75, Al at 1.88, Al at 2.08 Å"}], "other_minima": [{"uncorrected_energy_over_this_in_hse06_ev": 0.24, "unpaired_electrons": 1}], "unpaired_electrons_tried_in_either_method": [1, 3], "starts": {"HSE06": 3, "r²SCAN": 10}, "largest_force_ev_per_angstrom": 0.015, "relaxed_positions_of_atoms_that_moved_over_0.15_angstrom": {"Al8": [1.43, 5.03, 8.09], "Al10": [9.41, 9.11, 2.18], "Al15": [10.33, 1.4, 1.88], "Al22": [4.88, 8.72, 9.71], "Al26": [5.59, 5.21, 9.12], "Al29": [2.26, 6.82, 10.28], "Al30": [2.87, 7.99, 7.5], "Al31": [7.13, 7.36, 8.77], "Al32": [0.78, 9.32, 0.24], "Al40": [0.53, 10.18, 7.37], "Al47": [4.62, 7.54, 1.82], "N48": [1.62, 6.63, 7.12], "N55": [6.76, 8.87, 9.8], "N56": [10.32, 5.26, 8.09], "N59": [3.15, 8.07, 9.32], "O69": [10.67, 9.85, 8.93], "O70": [1.89, 3.73, 7.04], "O74": [9.87, 8.29, 3.63], "O75": [10.29, 10.21, 1.2], "O77": [0.55, 7.32, 10.41], "O78": [8.99, 6.87, 5.36], "O80": [5.21, 6.89, 9.42], "O90": [2.3, 9.68, 7.37], "O95": [0.71, 1.54, 8.5], "O111": [8.84, 7.82, 8.51], "Au112": [10.45, 7.18, 7.5]}}, {"charge": "0", "unpaired_electrons": 0, "carriers": "on or beside the defect", "lowest_of_the_charges_tried_at_fermi_levels": "above 1.20 eV and below 2.95 eV", "formation_energy_in_r2scan_ev": 6.93, "bonds_of_the_added_Au": "N at 2.01, O at 2.02, N at 2.04, O at 2.07 Å", "unpaired_electrons_tried_in_either_method": [0, 2], "starts": {"HSE06": 1, "r²SCAN": 10}, "largest_force_ev_per_angstrom": 0.033, "relaxed_positions_of_atoms_that_moved_over_0.15_angstrom": {"Al8": [1.43, 5.04, 8.1], "Al26": [5.58, 5.22, 9.11], "Al31": [7.08, 7.38, 8.78], "Al47": [4.59, 7.55, 1.87], "N48": [1.6, 6.65, 7.14], "N56": [10.31, 5.27, 8.12], "O78": [8.98, 6.88, 5.35], "O80": [5.18, 6.89, 9.35], "O111": [8.8, 7.84, 8.52], "Au112": [10.42, 7.18, 7.52]}}, {"charge": "−1", "unpaired_electrons": 1, "carriers": "on or beside the defect", "lowest_of_the_charges_tried_at_fermi_levels": "above 2.95 eV and below 3.23 eV", "formation_energy_in_r2scan_ev": 9.21, "correction_included_in_hse06_ev": 0.02, "bonds_of_the_added_Au": "O at 2.11, N at 2.12, N at 2.15, O at 2.25 Å", "atoms_with_most_spin": [{"atom": "Au112", "spin": 0.47}, {"atom": "N56", "spin": 0.19, "from_the_added_atom_angstrom": 2.2, "bonds": "Al at 1.84, Al at 1.87, Al at 1.88, Au at 2.15 Å"}, {"atom": "N48", "spin": 0.1, "from_the_added_atom_angstrom": 2.1, "bonds": "Al at 1.81, Al at 1.85, Al at 1.86, Au at 2.12 Å"}], "unpaired_electrons_tried_in_either_method": [1], "starts": {"HSE06": 1, "r²SCAN": 12}, "largest_force_ev_per_angstrom": 0.042, "relaxed_positions_of_atoms_that_moved_over_0.15_angstrom": {"Al8": [1.41, 5.02, 8.1], "Al26": [5.59, 5.23, 9.11], "Al31": [7.13, 7.4, 8.79], "Al47": [4.58, 7.55, 1.87], "N48": [1.74, 6.6, 7.16], "N56": [10.33, 5.08, 8.14], "O78": [8.99, 6.88, 5.34], "O80": [5.13, 6.88, 9.36], "O86": [10.04, 9.07, 6.5], "O111": [8.82, 7.91, 8.62], "Au112": [10.5, 7.15, 7.59]}}, {"charge": "−2", "unpaired_electrons": 0, "carriers": "on or beside the defect", "lowest_of_the_charges_tried_at_fermi_levels": "above 3.23 eV", "formation_energy_in_r2scan_ev": 11.72, "correction_included_in_hse06_ev": 0.39, "bonds_of_the_added_Au": "N at 2.04, O at 2.15, N at 2.42, Al at 2.65 Å", "other_minima": [{"uncorrected_energy_over_this_in_hse06_ev": 0.19, "unpaired_electrons": 0}], "unpaired_electrons_tried_in_either_method": [0, 2], "starts": {"HSE06": 2, "r²SCAN": 11}, "largest_force_ev_per_angstrom": 0.026, "relaxed_positions_of_atoms_that_moved_over_0.15_angstrom": {"Al8": [1.34, 4.99, 8.11], "Al21": [9.09, 9.75, 7.97], "Al30": [2.97, 7.95, 7.63], "Al40": [0.69, 9.73, 7.1], "Al47": [4.59, 7.52, 1.85], "N48": [1.93, 6.51, 7.17], "N56": [10.28, 5.09, 8.1], "N61": [4.39, 7.8, 6.29], "O69": [10.9, 10.04, 8.72], "O78": [9.04, 6.87, 5.34], "O80": [4.76, 6.78, 9.61], "O82": [8.82, 0.22, 4.45], "O86": [9.88, 9.29, 6.36], "O90": [2.48, 9.58, 7.01], "O95": [0.66, 1.93, 8.62], "O96": [9.21, 0.94, 7.47], "O103": [6.85, 7.24, 7.07], "O104": [3.48, 5.08, 5.37], "O106": [0.54, 0.57, 6.03], "O108": [8.7, 3.15, 8.63], "O111": [9.09, 8.08, 8.58], "Au112": [10.89, 7.38, 7.62]}}]}